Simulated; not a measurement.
{"material": "amorphous Ta₀.₈Sr₀.₂O₂.₂ on GaN", "family": "amorphous insulators on GaN and silicon carbide", "design": {"channel": "GaN", "host": "Ta", "guest": "Sr", "share": 0.2, "nitrogen": 0}, "what": "one periodic stack of amorphous Ta₀.₈Sr₀.₂O₂.₂ and GaN(0001), with two interfaces", "formula": "Ga120Sr6Ta24H18N120O75", "method": "Quenched from the melt with the learned potential PET-MAD, and partly relaxed in r²SCAN with the channel's inner planes held. The barriers use this stack's line-up, HSE06 edges for the channel, and dielectric-dependent PBE0 edges for the vibrating glass. The channel is two mirrored halves, whose backs are capped with hydrogen and face each other across a gap.", "check_against_measurements": {"summary": "Barriers for holes were compared with 18 photoemission values from three groups, mostly of simple oxides on GaN. A change of insulator within one group's values was 0.63 eV off, against 1.03 eV for predicting no change, but among the metal oxides alone it was hardly better than predicting no change. Barriers for electrons failed the same check (1.6 eV off, no better than no change), and oxynitrides, the interface's own dipole and the other properties are unchecked.", "properties": {"barrier for holes": {"bar": "missed, with an error in a change of 0.63 eV, where 0.5 was allowed and predicting no change gives 1.03", "least_change_taken_as_resolved": "0.65 eV"}}, "failed": {"barrier for electrons": "an error in a change of 1.63 eV, against a bar of 0.50 and 1.60 for predicting no change"}}, "known_limit": "Against 12 measured cases on GaN and SiC, ten of this method's conduction edges were within about 0.8 eV, as often high as low. MgO's was about 3 eV too low, and that of an oxide of Al and Ti 1.5 eV too high. So a change in the barrier for electrons between insulators was no better than predicting none.", "caveats": ["By our own rule, a cell is partly crystallised if its cations' strongest Bragg peak is over half a perfect crystal's. Glassy ones have 0.15 to 0.4 of it, and some lie between.", "The hybrid's gaps of these glasses can miss those of real films by about 2 eV either way. Silica's is 9.9 eV against a measured 8.9 (Afanas'ev and Stesmans, 2000), and MgO's barriers on GaN are 2.3 eV for holes and 0.1 for electrons, against a measured 1.2 and 2.8 (Supardan and colleagues, 2019)."], "against_photoemission": "This very pair wasn't compared. In the check's Ta₂O₅ on GaN, the insulator's conduction edge over the channel's valence edge is 0.78 eV above one group's measured value, and the barrier for holes is 0.44 eV above one group's measured value. This design may miss by another amount.", "quench_ps": 13.8, "partly_crystallised": false, "strongest_bragg_peak_of_the_cations": 0.312, "barriers_ev": {"electrons": 1.465, "holes": 1.281}, "r2scan_gap_at_one_k_point_ev": 2.43, "largest_force_left_ev_angstrom": 0.114, "structure_from_learned_potential": {"lattice_angstrom": [[9.567, 5.524, 0.0], [-9.567, 5.524, 0.0], [0.0, 0.0, 46.204]], "sites_fractional": [["Ga", 0.0014, 0.5023, 0.6071], ["Ga", 0.1658, 0.8355, 0.6088], ["Ga", 0.0005, 0.0032, 0.6088], ["Ga", 0.1673, 0.3368, 0.609], ["Ga", 0.3304, 0.6664, 0.6093], ["Ga", 0.3401, 0.1849, 0.6051], ["Ga", 0.4948, 0.4886, 0.6046], ["Ga", 0.6684, 0.8347, 0.6056], ["Ga", 0.4975, 0.9993, 0.6076], ["Ga", 0.6706, 0.3322, 0.6069], ["Ga", 0.8348, 0.6683, 0.6072], ["Ga", 0.839, 0.1667, 0.6084], ["N", 0.1677, 0.6709, 0.5935], ["N", 0.3316, 0.0077, 0.5949], ["N", 0.1675, 0.1719, 0.594], ["N", 0.3333, 0.5025, 0.5939], ["N", 0.4976, 0.8316, 0.594], ["N", 0.5107, 0.3337, 0.5902], ["N", 0.6633, 0.6616, 0.5944], ["N", 0.8361, 0.0006, 0.5926], ["N", 0.6688, 0.1636, 0.5948], ["N", 0.8344, 0.5005, 0.5936], ["N", 0.0015, 0.8375, 0.5941], ["N", 0.0032, 0.337, 0.5935], ["Ga", 0.1669, 0.6673, 0.5515], ["Ga", 0.3326, 0.0005, 0.5517], ["Ga", 0.166, 0.1673, 0.5513], ["Ga", 0.3323, 0.5005, 0.5514], ["Ga", 0.499, 0.8325, 0.5515], ["Ga", 0.5016, 0.3331, 0.5492], ["Ga", 0.6667, 0.666, 0.5512], ["Ga", 0.8345, 0.0009, 0.551], ["Ga", 0.6673, 0.166, 0.5518], ["Ga", 0.8336, 0.4999, 0.5512], ["Ga", 0.0009, 0.8346, 0.5516], ["Ga", 0.0006, 0.3338, 0.5514], ["N", 0.0, 0.5, 0.5372], ["N", 0.1667, 0.8333, 0.5372], ["N", 0.0, 0.0, 0.5372], ["N", 0.1667, 0.3333, 0.5372], ["N", 0.3333, 0.6667, 0.5372], ["N", 0.3333, 0.1667, 0.5372], ["N", 0.5, 0.5, 0.5372], ["N", 0.6667, 0.8333, 0.5372], ["N", 0.5, 0.0, 0.5372], ["N", 0.6667, 0.3333, 0.5372], ["N", 0.8333, 0.6667, 0.5372], ["N", 0.8333, 0.1667, 0.5372], ["Ga", 0.0, 0.5, 0.4948], ["Ga", 0.1667, 0.8333, 0.4948], ["Ga", 0.0, 0.0, 0.4948], ["Ga", 0.1667, 0.3333, 0.4948], ["Ga", 0.3333, 0.6667, 0.4948], ["Ga", 0.3333, 0.1667, 0.4948], ["Ga", 0.5, 0.5, 0.4948], ["Ga", 0.6667, 0.8333, 0.4948], ["Ga", 0.5, 0.0, 0.4948], ["Ga", 0.6667, 0.3333, 0.4948], ["Ga", 0.8333, 0.6667, 0.4948], ["Ga", 0.8333, 0.1667, 0.4948], ["N", 0.1667, 0.6667, 0.481], ["N", 0.3333, 1.0, 0.481], ["N", 0.1667, 0.1667, 0.481], ["N", 0.3333, 0.5, 0.481], ["N", 0.5, 0.8333, 0.481], ["N", 0.5, 0.3333, 0.481], ["N", 0.6667, 0.6667, 0.481], ["N", 0.8333, 1.0, 0.481], ["N", 0.6667, 0.1667, 0.481], ["N", 0.8333, 0.5, 0.481], ["N", 0.0, 0.8333, 0.481], ["N", 1.0, 0.3333, 0.481], ["Ga", 0.1667, 0.6667, 0.4386], ["Ga", 0.3333, 1.0, 0.4386], ["Ga", 0.1667, 0.1667, 0.4386], ["Ga", 0.3333, 0.5, 0.4386], ["Ga", 0.5, 0.8333, 0.4386], ["Ga", 0.5, 0.3333, 0.4386], ["Ga", 0.6667, 0.6667, 0.4386], ["Ga", 0.8333, 1.0, 0.4386], ["Ga", 0.6667, 0.1667, 0.4386], ["Ga", 0.8333, 0.5, 0.4386], ["Ga", 0.0, 0.8333, 0.4386], ["Ga", 1.0, 0.3333, 0.4386], ["N", 0.0, 0.5, 0.4248], ["N", 0.1667, 0.8333, 0.4248], ["N", 0.0, 0.0, 0.4248], ["N", 0.1667, 0.3333, 0.4248], ["N", 0.3333, 0.6667, 0.4248], ["N", 0.3333, 0.1667, 0.4248], ["N", 0.5, 0.5, 0.4248], ["N", 0.6667, 0.8333, 0.4248], ["N", 0.5, 0.0, 0.4248], ["N", 0.6667, 0.3333, 0.4248], ["N", 0.8333, 0.6667, 0.4248], ["N", 0.8333, 0.1667, 0.4248], ["Ga", 0.0, 0.5, 0.3824], ["Ga", 0.1667, 0.8333, 0.3824], ["Ga", 0.0, 0.0, 0.3824], ["Ga", 0.1667, 0.3333, 0.3824], ["Ga", 0.3333, 0.6667, 0.3824], ["Ga", 0.3333, 0.1667, 0.3824], ["Ga", 0.5, 0.5, 0.3824], ["Ga", 0.6667, 0.8333, 0.3824], ["Ga", 0.5, 0.0, 0.3824], ["Ga", 0.6667, 0.3333, 0.3824], ["Ga", 0.8333, 0.6667, 0.3824], ["Ga", 0.8333, 0.1667, 0.3824], ["N", 0.1667, 0.6667, 0.3686], ["N", 0.3333, 1.0, 0.3686], ["N", 0.1667, 0.1667, 0.3686], ["N", 0.3333, 0.5, 0.3686], ["N", 0.5, 0.8333, 0.3686], ["N", 0.5, 0.3333, 0.3686], ["N", 0.6667, 0.6667, 0.3686], ["N", 0.8333, 1.0, 0.3686], ["N", 0.6667, 0.1667, 0.3686], ["N", 0.8333, 0.5, 0.3686], ["N", 0.0, 0.8333, 0.3686], ["N", 1.0, 0.3333, 0.3686], ["H", 0.3333, 1.0, 0.3465], ["H", 0.1667, 0.1667, 0.3465], ["H", 0.3333, 0.5, 0.3465], ["H", 0.5, 0.8333, 0.3465], ["H", 0.6667, 0.6667, 0.3465], ["H", 0.6667, 0.1667, 0.3465], ["H", 0.8333, 0.5, 0.3465], ["H", 0.0, 0.8333, 0.3465], ["H", 1.0, 0.3333, 0.3465], ["Ga", 0.9944, 0.4963, 0.999], ["Ga", 0.1673, 0.8325, 0.0008], ["Ga", 0.0006, 0.998, 0.9988], ["Ga", 0.1643, 0.3332, 0.9997], ["Ga", 0.3293, 0.6631, 0.9999], ["Ga", 0.3307, 0.1648, 0.9985], ["Ga", 0.4983, 0.499, 0.9999], ["Ga", 0.6657, 0.8353, 0.0019], ["Ga", 0.4997, 0.9993, 0.0017], ["Ga", 0.6667, 0.3328, 0.0008], ["Ga", 0.8353, 0.6656, 0.0024], ["Ga", 0.8314, 0.1665, 0.9995], ["N", 0.1623, 0.6632, 0.0137], ["N", 0.3335, 0.0009, 0.0142], ["N", 0.1652, 0.1667, 0.013], ["N", 0.3326, 0.4993, 0.0138], ["N", 0.4965, 0.8294, 0.0144], ["N", 0.4972, 0.3311, 0.0128], ["N", 0.6659, 0.6673, 0.0143], ["N", 0.8354, 0.0011, 0.0132], ["N", 0.6653, 0.1646, 0.0146], ["N", 0.8323, 0.4986, 0.015], ["N", 0.002, 0.834, 0.0144], ["N", 0.9968, 0.3311, 0.0138], ["Ga", 0.1657, 0.6658, 0.0559], ["Ga", 0.3334, 0.0006, 0.0562], ["Ga", 0.1666, 0.1669, 0.0555], ["Ga", 0.3333, 0.5, 0.056], ["Ga", 0.4992, 0.8323, 0.0565], ["Ga", 0.4994, 0.3327, 0.0556], ["Ga", 0.6663, 0.6665, 0.0564], ["Ga", 0.8345, 0.0009, 0.0559], ["Ga", 0.667, 0.1665, 0.0564], ["Ga", 0.8338, 0.4996, 0.0566], ["Ga", 0.0007, 0.834, 0.0564], ["Ga", 0.9996, 0.3331, 0.0558], ["N", 0.0, 0.5, 0.0701], ["N", 0.1667, 0.8333, 0.0701], ["N", 0.0, 0.0, 0.0701], ["N", 0.1667, 0.3333, 0.0701], ["N", 0.3333, 0.6667, 0.0701], ["N", 0.3333, 0.1667, 0.0701], ["N", 0.5, 0.5, 0.0701], ["N", 0.6667, 0.8333, 0.0701], ["N", 0.5, 0.0, 0.0701], ["N", 0.6667, 0.3333, 0.0701], ["N", 0.8333, 0.6667, 0.0701], ["N", 0.8333, 0.1667, 0.0701], ["Ga", 0.0, 0.5, 0.1124], ["Ga", 0.1667, 0.8333, 0.1124], ["Ga", 0.0, 0.0, 0.1124], ["Ga", 0.1667, 0.3333, 0.1124], ["Ga", 0.3333, 0.6667, 0.1124], ["Ga", 0.3333, 0.1667, 0.1124], ["Ga", 0.5, 0.5, 0.1124], ["Ga", 0.6667, 0.8333, 0.1124], ["Ga", 0.5, 0.0, 0.1124], ["Ga", 0.6667, 0.3333, 0.1124], ["Ga", 0.8333, 0.6667, 0.1124], ["Ga", 0.8333, 0.1667, 0.1124], ["N", 0.1667, 0.6667, 0.1263], ["N", 0.3333, 1.0, 0.1263], ["N", 0.1667, 0.1667, 0.1263], ["N", 0.3333, 0.5, 0.1263], ["N", 0.5, 0.8333, 0.1263], ["N", 0.5, 0.3333, 0.1263], ["N", 0.6667, 0.6667, 0.1263], ["N", 0.8333, 1.0, 0.1263], ["N", 0.6667, 0.1667, 0.1263], ["N", 0.8333, 0.5, 0.1263], ["N", 0.0, 0.8333, 0.1263], ["N", 1.0, 0.3333, 0.1263], ["Ga", 0.1667, 0.6667, 0.1686], ["Ga", 0.3333, 1.0, 0.1686], ["Ga", 0.1667, 0.1667, 0.1686], ["Ga", 0.3333, 0.5, 0.1686], ["Ga", 0.5, 0.8333, 0.1686], ["Ga", 0.5, 0.3333, 0.1686], ["Ga", 0.6667, 0.6667, 0.1686], ["Ga", 0.8333, 1.0, 0.1686], ["Ga", 0.6667, 0.1667, 0.1686], ["Ga", 0.8333, 0.5, 0.1686], ["Ga", 0.0, 0.8333, 0.1686], ["Ga", 1.0, 0.3333, 0.1686], ["N", 0.0, 0.5, 0.1825], ["N", 0.1667, 0.8333, 0.1825], ["N", 0.0, 0.0, 0.1825], ["N", 0.1667, 0.3333, 0.1825], ["N", 0.3333, 0.6667, 0.1825], ["N", 0.3333, 0.1667, 0.1825], ["N", 0.5, 0.5, 0.1825], ["N", 0.6667, 0.8333, 0.1825], ["N", 0.5, 0.0, 0.1825], ["N", 0.6667, 0.3333, 0.1825], ["N", 0.8333, 0.6667, 0.1825], ["N", 0.8333, 0.1667, 0.1825], ["Ga", 0.0, 0.5, 0.2248], ["Ga", 0.1667, 0.8333, 0.2248], ["Ga", 0.0, 0.0, 0.2248], ["Ga", 0.1667, 0.3333, 0.2248], ["Ga", 0.3333, 0.6667, 0.2248], ["Ga", 0.3333, 0.1667, 0.2248], ["Ga", 0.5, 0.5, 0.2248], ["Ga", 0.6667, 0.8333, 0.2248], ["Ga", 0.5, 0.0, 0.2248], ["Ga", 0.6667, 0.3333, 0.2248], ["Ga", 0.8333, 0.6667, 0.2248], ["Ga", 0.8333, 0.1667, 0.2248], ["N", 0.1667, 0.6667, 0.2387], ["N", 0.3333, 1.0, 0.2387], ["N", 0.1667, 0.1667, 0.2387], ["N", 0.3333, 0.5, 0.2387], ["N", 0.5, 0.8333, 0.2387], ["N", 0.5, 0.3333, 0.2387], ["N", 0.6667, 0.6667, 0.2387], ["N", 0.8333, 1.0, 0.2387], ["N", 0.6667, 0.1667, 0.2387], ["N", 0.8333, 0.5, 0.2387], ["N", 0.0, 0.8333, 0.2387], ["N", 1.0, 0.3333, 0.2387], ["H", 0.3333, 1.0, 0.2608], ["H", 0.1667, 0.1667, 0.2608], ["H", 0.3333, 0.5, 0.2608], ["H", 0.5, 0.8333, 0.2608], ["H", 0.6667, 0.6667, 0.2608], ["H", 0.6667, 0.1667, 0.2608], ["H", 0.8333, 0.5, 0.2608], ["H", 0.0, 0.8333, 0.2608], ["H", 1.0, 0.3333, 0.2608], ["O", 0.1765, 0.3564, 0.6506], ["Ta", 0.2952, 0.0667, 0.8682], ["Ta", 0.9659, 0.4837, 0.8353], ["O", 0.8103, 0.1577, 0.9593], ["Ta", 0.9645, 0.2272, 0.7938], ["O", 0.5367, 0.6129, 0.6651], ["O", 0.478, 0.3694, 0.6953], ["O", 0.5973, 0.5019, 0.8639], ["O", 0.1027, 0.8999, 0.7798], ["Ta", 0.1635, 0.4857, 0.9337], ["O", 0.3256, 0.0348, 0.8276], ["O", 0.0213, 0.8016, 0.9114], ["O", 0.6479, 0.323, 0.6469], ["O", 0.7602, 0.6414, 0.8204], ["O", 0.9099, 0.5971, 0.8638], ["Ta", 0.587, 0.6344, 0.835], ["O", 0.076, 0.1518, 0.8043], ["Ta", 0.6514, 0.817, 0.6826], ["O", 0.1252, 0.5752, 0.8594], ["O", 0.6411, 0.2243, 0.7067], ["O", 0.4775, 0.2052, 0.8802], ["Ta", 0.5759, 0.9141, 0.7943], ["O", 0.7463, 0.4146, 0.906], ["Ta", 0.6817, 0.6769, 0.9458], ["O", 0.0026, 0.8943, 0.8286], ["O", 0.8378, 0.327, 0.7978], ["O", 0.0187, 0.9805, 0.9593], ["O", 0.6332, 0.7804, 0.8583], ["O", 0.8241, 0.5142, 0.6938], ["Sr", 0.3908, 0.7536, 0.8613], ["O", 0.4961, 0.8288, 0.6909], ["Ta", 0.6893, 0.0032, 0.9309], ["O", 0.3973, 0.3495, 0.6361], ["O", 0.4071, 0.8109, 0.8095], ["O", 0.0292, 0.2984, 0.7585], ["O", 0.4991, 0.9694, 0.9622], ["Sr", 0.2, 0.3607, 0.8629], ["O", 0.8604, 0.6819, 0.6463], ["O", 0.1578, 0.808, 0.6493], ["O", 0.8143, 0.9999, 0.6948], ["O", 0.9913, 0.3766, 0.9124], ["Ta", 0.814, 0.3312, 0.9338], ["Ta", 0.1222, 0.4825, 0.6748], ["O", 0.1692, 0.3639, 0.9609], ["Ta", 0.3871, 0.4402, 0.6712], ["O", 0.9937, 0.6181, 0.8064], ["Ta", 0.9814, 0.6818, 0.6745], ["Ta", 0.655, 0.2038, 0.8116], ["O", 0.695, 0.3321, 0.9622], ["O", 0.7925, 0.3363, 0.852], ["O", 0.3026, 0.1376, 0.959], ["O", 0.2249, 0.164, 0.8477], ["Ta", 0.1654, 0.9927, 0.9368], ["O", 0.2841, 0.4852, 0.698], ["Ta", 0.6443, 0.7194, 0.7557], ["Sr", 0.8752, 0.8677, 0.877], ["O", 0.6981, 0.8604, 0.6443], ["Ta", 0.6471, 0.3696, 0.8698], ["O", 0.2977, 0.6462, 0.6492], ["Ta", 0.649, 0.3619, 0.6856], ["Sr", 0.1708, 0.9921, 0.7285], ["O", 0.1963, 0.853, 0.9607], ["Ta", 0.1935, 0.0638, 0.8048], ["O", 0.7993, 0.0636, 0.7858], ["O", 0.1914, 0.6771, 0.914], ["O", 0.1273, 0.1707, 0.7027], ["O", 0.303, 0.665, 0.9597], ["O", 0.5719, 0.0897, 0.779], ["O", 0.3952, 0.5469, 0.8367], ["O", 0.6902, 0.1568, 0.9134], ["O", 0.8289, 0.6683, 0.9628], ["O", 0.9804, 0.4724, 0.9594], ["Ta", 0.0721, 0.7028, 0.8867], ["O", 0.4991, 0.5465, 0.759], ["O", 0.0273, 0.0378, 0.648], ["O", 0.1431, 0.65, 0.6928], ["O", 0.0011, 0.5026, 0.6474], ["O", 0.2032, 0.8554, 0.8658], ["O", 0.635, 0.0452, 0.8305], ["O", 0.8238, 0.7468, 0.7676], ["O", 0.8173, 0.996, 0.9094], ["Ta", 0.9317, 0.7515, 0.8009], ["O", 0.5915, 0.8646, 0.7536], ["O", 0.9932, 0.3216, 0.694], ["O", 0.2821, 0.4918, 0.9062], ["O", 0.0415, 0.3627, 0.8267], ["O", 0.287, 0.169, 0.7732], ["O", 0.5182, 0.5241, 0.9602], ["O", 0.5754, 0.3006, 0.8279], ["O", 0.624, 0.7625, 0.7998], ["O", 0.8828, 0.1794, 0.6462], ["O", 0.1672, 0.0692, 0.8987], ["Sr", 0.2658, 0.3523, 0.744], ["O", 0.321, 0.9409, 0.701], ["O", 0.504, 0.8596, 0.9134], ["Ta", 0.3315, 0.8357, 0.673], ["Ta", 0.3519, 0.8437, 0.9368], ["O", 0.704, 0.6847, 0.9081], ["O", 0.3211, 0.9678, 0.9138], ["O", 0.45, 0.965, 0.6459], ["Sr", 0.7579, 0.1297, 0.7336], ["Ta", 0.9861, 0.1398, 0.6749], ["O", 0.9948, 0.8075, 0.6999], ["O", 0.6809, 0.7257, 0.715], ["O", 0.6761, 0.8419, 0.9605]]}, "structure_after_r2scan": {"lattice_angstrom": [[9.567, 5.524, 0.0], [-9.567, 5.524, 0.0], [0.0, 0.0, 46.204]], "sites_fractional": [["Ga", 0.0014, 0.5012, 0.607], ["Ga", 0.1658, 0.8343, 0.6088], ["Ga", 0.001, 0.002, 0.6081], ["Ga", 0.1673, 0.3356, 0.6085], ["Ga", 0.3303, 0.6652, 0.6092], ["Ga", 0.3401, 0.1843, 0.6058], ["Ga", 0.495, 0.4873, 0.605], ["Ga", 0.6684, 0.8333, 0.6056], ["Ga", 0.4976, 0.9986, 0.6077], ["Ga", 0.6708, 0.332, 0.6069], ["Ga", 0.8352, 0.6672, 0.6072], ["Ga", 0.8392, 0.1656, 0.6082], ["N", 0.1679, 0.6698, 0.5934], ["N", 0.3316, 0.0071, 0.5951], ["N", 0.1676, 0.171, 0.5937], ["N", 0.3341, 0.5013, 0.5939], ["N", 0.4979, 0.8309, 0.594], ["N", 0.5107, 0.3332, 0.5902], ["N", 0.6637, 0.6605, 0.5944], ["N", 0.8359, 0.9993, 0.5925], ["N", 0.669, 0.1632, 0.5948], ["N", 0.8349, 0.4999, 0.5935], ["N", 0.0017, 0.8361, 0.5939], ["N", 0.0031, 0.3358, 0.5933], ["Ga", 0.1669, 0.6672, 0.5515], ["Ga", 0.3326, 0.0008, 0.5519], ["Ga", 0.1662, 0.1673, 0.5513], ["Ga", 0.3326, 0.5005, 0.5514], ["Ga", 0.499, 0.8325, 0.5516], ["Ga", 0.5016, 0.3331, 0.5493], ["Ga", 0.6666, 0.6658, 0.5513], ["Ga", 0.8344, 0.0007, 0.551], ["Ga", 0.6673, 0.166, 0.5518], ["Ga", 0.8336, 0.4999, 0.5512], ["Ga", 0.0009, 0.8343, 0.5516], ["Ga", 0.0006, 0.3337, 0.5514], ["N", 0.0, 0.5, 0.5372], ["N", 0.1667, 0.8333, 0.5372], ["N", 0.0, 0.0, 0.5372], ["N", 0.1667, 0.3333, 0.5372], ["N", 0.3333, 0.6667, 0.5372], ["N", 0.3333, 0.1667, 0.5372], ["N", 0.5, 0.5, 0.5372], ["N", 0.6667, 0.8333, 0.5372], ["N", 0.5, 0.0, 0.5372], ["N", 0.6667, 0.3333, 0.5372], ["N", 0.8333, 0.6667, 0.5372], ["N", 0.8333, 0.1667, 0.5372], ["Ga", 0.0, 0.5, 0.4948], ["Ga", 0.1667, 0.8333, 0.4948], ["Ga", 0.0, 0.0, 0.4948], ["Ga", 0.1667, 0.3333, 0.4948], ["Ga", 0.3333, 0.6667, 0.4948], ["Ga", 0.3333, 0.1667, 0.4948], ["Ga", 0.5, 0.5, 0.4948], ["Ga", 0.6667, 0.8333, 0.4948], ["Ga", 0.5, 0.0, 0.4948], ["Ga", 0.6667, 0.3333, 0.4948], ["Ga", 0.8333, 0.6667, 0.4948], ["Ga", 0.8333, 0.1667, 0.4948], ["N", 0.1667, 0.6667, 0.481], ["N", 0.3333, 1.0, 0.481], ["N", 0.1667, 0.1667, 0.481], ["N", 0.3333, 0.5, 0.481], ["N", 0.5, 0.8333, 0.481], ["N", 0.5, 0.3333, 0.481], ["N", 0.6667, 0.6667, 0.481], ["N", 0.8333, 1.0, 0.481], ["N", 0.6667, 0.1667, 0.481], ["N", 0.8333, 0.5, 0.481], ["N", 0.0, 0.8333, 0.481], ["N", 1.0, 0.3333, 0.481], ["Ga", 0.1667, 0.6667, 0.4386], ["Ga", 0.3333, 1.0, 0.4386], ["Ga", 0.1667, 0.1667, 0.4386], ["Ga", 0.3333, 0.5, 0.4386], ["Ga", 0.5, 0.8333, 0.4386], ["Ga", 0.5, 0.3333, 0.4386], ["Ga", 0.6667, 0.6667, 0.4386], ["Ga", 0.8333, 1.0, 0.4386], ["Ga", 0.6667, 0.1667, 0.4386], ["Ga", 0.8333, 0.5, 0.4386], ["Ga", 0.0, 0.8333, 0.4386], ["Ga", 1.0, 0.3333, 0.4386], ["N", 0.0, 0.5, 0.4248], ["N", 0.1667, 0.8333, 0.4248], ["N", 0.0, 0.0, 0.4248], ["N", 0.1667, 0.3333, 0.4248], ["N", 0.3333, 0.6667, 0.4248], ["N", 0.3333, 0.1667, 0.4248], ["N", 0.5, 0.5, 0.4248], ["N", 0.6667, 0.8333, 0.4248], ["N", 0.5, 0.0, 0.4248], ["N", 0.6667, 0.3333, 0.4248], ["N", 0.8333, 0.6667, 0.4248], ["N", 0.8333, 0.1667, 0.4248], ["Ga", 0.0, 0.5, 0.3824], ["Ga", 0.1667, 0.8333, 0.3824], ["Ga", 0.0, 0.0, 0.3824], ["Ga", 0.1667, 0.3333, 0.3824], ["Ga", 0.3333, 0.6667, 0.3824], ["Ga", 0.3333, 0.1667, 0.3824], ["Ga", 0.5, 0.5, 0.3824], ["Ga", 0.6667, 0.8333, 0.3824], ["Ga", 0.5, 0.0, 0.3824], ["Ga", 0.6667, 0.3333, 0.3824], ["Ga", 0.8333, 0.6667, 0.3824], ["Ga", 0.8333, 0.1667, 0.3824], ["N", 0.1667, 0.6667, 0.3686], ["N", 0.3333, 1.0, 0.3686], ["N", 0.1667, 0.1667, 0.3686], ["N", 0.3333, 0.5, 0.3686], ["N", 0.5, 0.8333, 0.3686], ["N", 0.5, 0.3333, 0.3686], ["N", 0.6667, 0.6667, 0.3686], ["N", 0.8333, 1.0, 0.3686], ["N", 0.6667, 0.1667, 0.3686], ["N", 0.8333, 0.5, 0.3686], ["N", 0.0, 0.8333, 0.3686], ["N", 1.0, 0.3333, 0.3686], ["H", 0.3333, 1.0, 0.3465], ["H", 0.1667, 0.1667, 0.3465], ["H", 0.3333, 0.5, 0.3465], ["H", 0.5, 0.8333, 0.3465], ["H", 0.6667, 0.6667, 0.3465], ["H", 0.6667, 0.1667, 0.3465], ["H", 0.8333, 0.5, 0.3465], ["H", 0.0, 0.8333, 0.3465], ["H", 1.0, 0.3333, 0.3465], ["Ga", 0.9939, 0.4966, 0.999], ["Ga", 0.1673, 0.8329, 0.0006], ["Ga", 0.0003, 0.9984, 0.9988], ["Ga", 0.1635, 0.3337, 0.9997], ["Ga", 0.3292, 0.6637, 0.9998], ["Ga", 0.3303, 0.1653, 0.9985], ["Ga", 0.4974, 0.4991, 0.9996], ["Ga", 0.6654, 0.8358, 0.0017], ["Ga", 0.4993, 0.9997, 0.0015], ["Ga", 0.6665, 0.3334, 0.0005], ["Ga", 0.8348, 0.6661, 0.0019], ["Ga", 0.8313, 0.1673, 0.9993], ["N", 0.1625, 0.6638, 0.0135], ["N", 0.3334, 0.0012, 0.014], ["N", 0.165, 0.1672, 0.013], ["N", 0.3321, 0.4998, 0.0136], ["N", 0.4963, 0.83, 0.0142], ["N", 0.4971, 0.3317, 0.0127], ["N", 0.6656, 0.6678, 0.0142], ["N", 0.8351, 0.0016, 0.0131], ["N", 0.6651, 0.1652, 0.0143], ["N", 0.832, 0.4994, 0.0148], ["N", 0.002, 0.8343, 0.0141], ["N", 0.9963, 0.3317, 0.0139], ["Ga", 0.1656, 0.6659, 0.0558], ["Ga", 0.3334, 0.0007, 0.0561], ["Ga", 0.1665, 0.1669, 0.0555], ["Ga", 0.3332, 0.5001, 0.0559], ["Ga", 0.4991, 0.8324, 0.0564], ["Ga", 0.4993, 0.3328, 0.0555], ["Ga", 0.6663, 0.6665, 0.0563], ["Ga", 0.8345, 0.001, 0.0558], ["Ga", 0.6669, 0.1667, 0.0563], ["Ga", 0.8337, 0.4998, 0.0564], ["Ga", 0.0006, 0.8339, 0.0562], ["Ga", 0.9994, 0.3332, 0.0558], ["N", 0.0, 0.5, 0.0701], ["N", 0.1667, 0.8333, 0.0701], ["N", 0.0, 0.0, 0.0701], ["N", 0.1667, 0.3333, 0.0701], ["N", 0.3333, 0.6667, 0.0701], ["N", 0.3333, 0.1667, 0.0701], ["N", 0.5, 0.5, 0.0701], ["N", 0.6667, 0.8333, 0.0701], ["N", 0.5, 0.0, 0.0701], ["N", 0.6667, 0.3333, 0.0701], ["N", 0.8333, 0.6667, 0.0701], ["N", 0.8333, 0.1667, 0.0701], ["Ga", 0.0, 0.5, 0.1124], ["Ga", 0.1667, 0.8333, 0.1124], ["Ga", 0.0, 0.0, 0.1124], ["Ga", 0.1667, 0.3333, 0.1124], ["Ga", 0.3333, 0.6667, 0.1124], ["Ga", 0.3333, 0.1667, 0.1124], ["Ga", 0.5, 0.5, 0.1124], ["Ga", 0.6667, 0.8333, 0.1124], ["Ga", 0.5, 0.0, 0.1124], ["Ga", 0.6667, 0.3333, 0.1124], ["Ga", 0.8333, 0.6667, 0.1124], ["Ga", 0.8333, 0.1667, 0.1124], ["N", 0.1667, 0.6667, 0.1263], ["N", 0.3333, 1.0, 0.1263], ["N", 0.1667, 0.1667, 0.1263], ["N", 0.3333, 0.5, 0.1263], ["N", 0.5, 0.8333, 0.1263], ["N", 0.5, 0.3333, 0.1263], ["N", 0.6667, 0.6667, 0.1263], ["N", 0.8333, 1.0, 0.1263], ["N", 0.6667, 0.1667, 0.1263], ["N", 0.8333, 0.5, 0.1263], ["N", 0.0, 0.8333, 0.1263], ["N", 1.0, 0.3333, 0.1263], ["Ga", 0.1667, 0.6667, 0.1686], ["Ga", 0.3333, 1.0, 0.1686], ["Ga", 0.1667, 0.1667, 0.1686], ["Ga", 0.3333, 0.5, 0.1686], ["Ga", 0.5, 0.8333, 0.1686], ["Ga", 0.5, 0.3333, 0.1686], ["Ga", 0.6667, 0.6667, 0.1686], ["Ga", 0.8333, 1.0, 0.1686], ["Ga", 0.6667, 0.1667, 0.1686], ["Ga", 0.8333, 0.5, 0.1686], ["Ga", 0.0, 0.8333, 0.1686], ["Ga", 1.0, 0.3333, 0.1686], ["N", 0.0, 0.5, 0.1825], ["N", 0.1667, 0.8333, 0.1825], ["N", 0.0, 0.0, 0.1825], ["N", 0.1667, 0.3333, 0.1825], ["N", 0.3333, 0.6667, 0.1825], ["N", 0.3333, 0.1667, 0.1825], ["N", 0.5, 0.5, 0.1825], ["N", 0.6667, 0.8333, 0.1825], ["N", 0.5, 0.0, 0.1825], ["N", 0.6667, 0.3333, 0.1825], ["N", 0.8333, 0.6667, 0.1825], ["N", 0.8333, 0.1667, 0.1825], ["Ga", 0.0, 0.5, 0.2248], ["Ga", 0.1667, 0.8333, 0.2248], ["Ga", 0.0, 0.0, 0.2248], ["Ga", 0.1667, 0.3333, 0.2248], ["Ga", 0.3333, 0.6667, 0.2248], ["Ga", 0.3333, 0.1667, 0.2248], ["Ga", 0.5, 0.5, 0.2248], ["Ga", 0.6667, 0.8333, 0.2248], ["Ga", 0.5, 0.0, 0.2248], ["Ga", 0.6667, 0.3333, 0.2248], ["Ga", 0.8333, 0.6667, 0.2248], ["Ga", 0.8333, 0.1667, 0.2248], ["N", 0.1667, 0.6667, 0.2387], ["N", 0.3333, 1.0, 0.2387], ["N", 0.1667, 0.1667, 0.2387], ["N", 0.3333, 0.5, 0.2387], ["N", 0.5, 0.8333, 0.2387], ["N", 0.5, 0.3333, 0.2387], ["N", 0.6667, 0.6667, 0.2387], ["N", 0.8333, 1.0, 0.2387], ["N", 0.6667, 0.1667, 0.2387], ["N", 0.8333, 0.5, 0.2387], ["N", 0.0, 0.8333, 0.2387], ["N", 1.0, 0.3333, 0.2387], ["H", 0.3333, 1.0, 0.2608], ["H", 0.1667, 0.1667, 0.2608], ["H", 0.3333, 0.5, 0.2608], ["H", 0.5, 0.8333, 0.2608], ["H", 0.6667, 0.6667, 0.2608], ["H", 0.6667, 0.1667, 0.2608], ["H", 0.8333, 0.5, 0.2608], ["H", 0.0, 0.8333, 0.2608], ["H", 1.0, 0.3333, 0.2608], ["O", 0.1767, 0.356, 0.6499], ["Ta", 0.2961, 0.0657, 0.8693], ["Ta", 0.9674, 0.4843, 0.835], ["O", 0.8086, 0.1586, 0.9592], ["Ta", 0.9744, 0.2343, 0.7939], ["O", 0.533, 0.6031, 0.6641], ["O", 0.4782, 0.3639, 0.6956], ["O", 0.594, 0.5021, 0.8621], ["O", 0.1099, 0.9034, 0.7802], ["Ta", 0.1609, 0.4852, 0.9339], ["O", 0.332, 0.0361, 0.8287], ["O", 0.0203, 0.8003, 0.9109], ["O", 0.6497, 0.327, 0.6467], ["O", 0.7628, 0.6453, 0.8193], ["O", 0.9073, 0.5908, 0.8635], ["Ta", 0.5918, 0.6418, 0.834], ["O", 0.0872, 0.1591, 0.8035], ["Ta", 0.6509, 0.8092, 0.6825], ["O", 0.1302, 0.5822, 0.8585], ["O", 0.6464, 0.2209, 0.7055], ["O", 0.48, 0.209, 0.8796], ["Ta", 0.581, 0.9211, 0.7919], ["O", 0.7448, 0.4156, 0.9053], ["Ta", 0.6777, 0.6762, 0.9456], ["O", 0.0054, 0.8976, 0.8287], ["O", 0.8482, 0.3353, 0.7981], ["O", 0.0171, 0.981, 0.9592], ["O", 0.6364, 0.7862, 0.8576], ["O", 0.8267, 0.5134, 0.6941], ["Sr", 0.3943, 0.7711, 0.8567], ["O", 0.495, 0.8201, 0.6901], ["Ta", 0.6869, 0.0041, 0.931], ["O", 0.3922, 0.3383, 0.6363], ["O", 0.4065, 0.8153, 0.8038], ["O", 0.0395, 0.3059, 0.7584], ["O", 0.4978, 0.9697, 0.9618], ["Sr", 0.2172, 0.3715, 0.8619], ["O", 0.8619, 0.6778, 0.6462], ["O", 0.1583, 0.8058, 0.6491], ["O", 0.816, 0.9936, 0.6946], ["O", 0.9888, 0.382, 0.9119], ["Ta", 0.8111, 0.3322, 0.9335], ["Ta", 0.1205, 0.4766, 0.6747], ["O", 0.1633, 0.3613, 0.9609], ["Ta", 0.3841, 0.4307, 0.6714], ["O", 0.9974, 0.6205, 0.8064], ["Ta", 0.9827, 0.68, 0.6748], ["Ta", 0.6639, 0.2084, 0.8118], ["O", 0.6914, 0.3333, 0.9618], ["O", 0.7909, 0.3316, 0.8513], ["O", 0.3026, 0.1377, 0.9589], ["O", 0.2255, 0.1622, 0.8481], ["Ta", 0.1642, 0.9931, 0.9372], ["O", 0.2835, 0.4804, 0.6977], ["Ta", 0.6525, 0.7223, 0.7555], ["Sr", 0.8769, 0.8706, 0.8776], ["O", 0.698, 0.8537, 0.6443], ["Ta", 0.6485, 0.3727, 0.8688], ["O", 0.2961, 0.6452, 0.649], ["Ta", 0.6517, 0.3605, 0.6857], ["Sr", 0.1742, 0.99, 0.7287], ["O", 0.1957, 0.853, 0.9603], ["Ta", 0.2014, 0.0666, 0.8054], ["O", 0.8088, 0.0727, 0.7857], ["O", 0.1901, 0.6765, 0.9142], ["O", 0.132, 0.1701, 0.7013], ["O", 0.3037, 0.6657, 0.9594], ["O", 0.5855, 0.102, 0.7777], ["O", 0.4, 0.5593, 0.834], ["O", 0.6902, 0.1582, 0.9129], ["O", 0.8267, 0.6706, 0.9624], ["O", 0.9787, 0.4745, 0.9594], ["Ta", 0.0704, 0.6995, 0.8867], ["O", 0.508, 0.5492, 0.7601], ["O", 0.027, 0.0316, 0.6474], ["O", 0.1408, 0.6447, 0.6924], ["O", 0.0007, 0.4972, 0.6471], ["O", 0.1984, 0.8541, 0.8657], ["O", 0.6316, 0.0402, 0.8292], ["O", 0.8335, 0.7547, 0.7669], ["O", 0.8147, 0.9947, 0.9098], ["Ta", 0.9375, 0.7558, 0.801], ["O", 0.6062, 0.8722, 0.7516], ["O", 0.9911, 0.3145, 0.6936], ["O", 0.2788, 0.4879, 0.9068], ["O", 0.0461, 0.3633, 0.8277], ["O", 0.2975, 0.1714, 0.774], ["O", 0.5147, 0.5231, 0.96], ["O", 0.5795, 0.3032, 0.8266], ["O", 0.6309, 0.7721, 0.799], ["O", 0.883, 0.1734, 0.646], ["O", 0.1666, 0.0698, 0.8992], ["Sr", 0.2774, 0.357, 0.745], ["O", 0.3195, 0.9328, 0.7011], ["O", 0.503, 0.8613, 0.9127], ["Ta", 0.3322, 0.8312, 0.6725], ["Ta", 0.3515, 0.8432, 0.9362], ["O", 0.7003, 0.6824, 0.9078], ["O", 0.3207, 0.9677, 0.9129], ["O", 0.4508, 0.9634, 0.646], ["Sr", 0.7775, 0.1433, 0.7327], ["Ta", 0.9853, 0.132, 0.6745], ["O", 0.9976, 0.8094, 0.6993], ["O", 0.6798, 0.7161, 0.7144], ["O", 0.6735, 0.842, 0.9603]]}, "definitions": "The barrier for holes is the channel's valence edge less the insulator's, and that for electrons is the insulator's conduction edge less the channel's. By our own rule, the glass's valence edge passes over one filled level for every 20 anions, which in oxides usually puts it 0.2 to 0.7 eV under the highest, and with nitrogen can put it further. Its conduction edge passes over up to as many empty levels that are spread over fewer than ten atoms.", "run_times": ["r²SCAN and HSE06 on the channel's crystal (4 atoms): 11 s on 16 vCPUs (Intel Xeon).", "melt, quench and vibrations of the glass with PET-MAD, 6 runs (96 atoms): 1,939 to 2,238 s each on 4 vCPUs (AMD EPYC).", "r²SCAN relaxation of the glass in the DFT code, 6 runs (96 atoms): 175 to 608 s each on 16 vCPUs (AMD EPYC, Intel Xeon).", "levels of the glass in the DFT code, once with HSE06 and twice with dielectric-dependent PBE0, 6 runs (96 atoms): 215 to 542 s each on 16 vCPUs (AMD EPYC, Intel Xeon).", "melt and quench of the insulator on the channel with PET-MAD, 10 runs (273 atoms): 1,073 to 4,986 s each on 16 vCPUs (AMD EPYC).", "r²SCAN relaxation of the stack in the DFT code, 10 runs (363 atoms): 387 to 642 s each on 16 vCPUs (AMD EPYC, Intel Xeon)."]}